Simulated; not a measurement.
{"formula": "Ba2AgAu2", "space_group": "P4/mbm", "property": "electric field gradients and quadrupole couplings", "method": {"name": "r²SCAN", "program": "dft", "known_error": "These runs use's own PAW data, which differ from the ground state's."}, "notes": ["The gradients are for atoms at rest. Vzz is the tensor's principal value of largest size. A coupling is the size of eQVzz/h, for the isotope's tabulated quadrupole moment Q (Stone, IAEA, INDC(NDS)-0833, 2021).", "Spin–orbit coupling is left out, which can move the gradients at and beside Au. In our tests it moved some heavy elements' by next to nothing, and Bi's in Bi₂Se₃ by over half."], "caution": "Some of these results are doubtful; see the notes after them.", "structure": {"cell": {"a": 8.4, "c": 4.406}, "sites": [["Ba", "4g", 0.1774, 0.6774, 0], ["Ag", "2b", 0, 0, 0.5], ["Au", "4h", 0.3774, 0.8774, 0.5]], "relaxed_in": "r²SCAN", "starting_structure": "a calculated one from the Alexandria database"}, "values": {"sites": {"Ba": {"Vzz_1e21_V_per_m2": -5.77, "asymmetry": 0.75, "isotope": "137Ba", "quadrupole_coupling_size_MHz": 32.9, "highest_NQR_line_MHz": 17.9}, "Ag": {"Vzz_1e21_V_per_m2": 5.04, "asymmetry": 0.0}, "Au": {"Vzz_1e21_V_per_m2": 15.8, "asymmetry": 0.07, "Vzz_axis": "along c", "isotope": "197Au", "quadrupole_coupling_size_MHz": 209, "highest_NQR_line_MHz": 105}}}, "ground_state": {"method": "r²SCAN", "program": "dft", "energy_above_hull_meV_per_atom": 57, "magnetic_order": "none"}, "notes_on_the_results": {"notes": ["By Löwdin's projections in the DFT code, Au's d orbitals hold 9.72 electrons, and dxy + dx²−y² − (dxz + dyz)/2 − dz² is +0.02, with z along the axis of Vzz. These counts move charge from anions to cations, so they compare only between sites with like neighbours, and to about 0.03 electron. A positive imbalance makes Vzz more positive, but uneven p orbitals, which aren't counted, often outweigh it.", "The gradient at Au is less sure than the known error says. Those of linear gold(I) were 11 to 38% too small, and those of square-planar gold(III) up to 1.9 mm/s off, most of all where the measured one is near zero.", "At Ba and Ag, a coarser mesh of k-points may change the gradient by up to a quarter, or by 0.04 × 10²¹ V/m² where it is small.", "The remaining notes are on the crystal's structure and ground state.", "Another structure of this formula, one from Alexandria in space group C2/m, lies 43 meV per atom below the crystal."]}, "run_times": {"this_property": ["r²SCAN single point with electric field gradients (10 atoms, 1,274 k-points): 2.6 min on 4 vCPUs (Intel Xeon).", "r²SCAN single point with electric field gradients on a coarser k-mesh as a check (10 atoms, 648 k-points): 63 s on 4 vCPUs (Intel Xeon).", "r²SCAN single point (10 atoms, 300 k-points): 66 s on 4 vCPUs (Intel Xeon).", "Together these used 19 vCPU-minutes."]}}